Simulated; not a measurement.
{"formula": "PdCrSe4", "space_group": "Imma", "property": "relaxed structure and formation energy", "method": {"name": "r²SCAN", "program": "dft", "known_error": "On magnetic metals in our tests, it missed measured formation enthalpies by 0.08 eV per atom and volumes by 2% on average. Its competing phases and elements may have used any of our builds. Put on one zero, their energies agreed within 0.13 meV per atom in nine of ten, but about one magnetic run in fifty ended in another state."}, "notes": ["A learned potential took the relaxation's first steps, and DFT finished it. No distortion of lower symmetry was looked for, except any that an order of spins or orbitals brings, so the crystal may be unstable against one.", "The hull is built from a list of measured and predicted phases of these elements, in the same method. Most of those were relaxed by a learned potential and then loosely by DFT, which in a few left the potential's cell as it was.", "In our tests the cohesive energies of 22 transition metals missed by 0.4 eV per atom on average, and a compound carries its elements' errors in proportion.", "The states at the Fermi level are averaged over about 0.1 eV.", "A label such as Se1 counts that element's sites, in the structure's order.", "Our list of phases has no other structure of this formula, so none was compared.", "Without a U, r²SCAN can turn an insulating sulfide or selenide with moments into a metal, as r²SCAN did GaV₄S₈ in our tests, though most such metals had no gap in HSE06 either.", "r²SCAN can give a metal moments that are too large, or that the real one lacks, and can choose the wrong order."], "values": {"formation_energy_eV_per_atom": -0.453, "energy_above_hull_meV_per_atom": 57, "cohesive_energy_eV_per_atom": 3.4, "band_gap_eV": 0.0, "states_at_fermi_level_per_eV_per_atom": 0.42, "unenhanced_sommerfeld_coefficient_mJ_per_K2_per_mol_of_atoms": 0.98, "density_g_per_cm3": 6.02, "volume_Å3_per_atom": 21.79, "magnetic_order": "antiferromagnetic", "kind_of_order_is_decided_in_this_method": true, "net_moment_μB_per_formula_unit": 0.0, "dimensions_of_bonding": 3, "is_polar": false, "nearest_neighbours_Å": {"Cr–Se": 2.5, "Pd–Se": 2.51}, "neighbours": {"Pd": "6 Se (2 at 2.51 and 4 at 2.52 Å) [PdSe₆ octahedron, angles 83 to 97°]", "Cr": "6 Se (4 at 2.50 and 2 at 2.51 Å) [CrSe₆ octahedron, angles 84 to 96°]", "Se1": "2 Cr at 2.50 Å and 1 Pd at 2.51 Å", "Se2": "1 Cr at 2.51 Å and 2 Pd at 2.52 Å"}, "shortest_distances_of_other_pairs_Å": {"Cr–Cr": 3.34, "Pd–Cr": 3.62, "Pd–Pd": 3.77}, "lowest_mixture_of_other_formulas": [{"formula": "PdSe2", "space_group": "Pbca", "share_of_atoms": 0.5, "formation_energy_eV_per_atom": -0.325, "structure_is_from": "the Materials Project"}, {"formula": "Cr2Se3", "space_group": "R-3", "share_of_atoms": 0.417, "formation_energy_eV_per_atom": -0.834, "structure_is_from": "the Materials Project"}, {"formula": "Se", "share_of_atoms": 0.083}], "energy_above_that_mixture_meV_per_atom": 57}, "structure": {"cell": {"a": 6.681, "b": 7.543, "c": 10.377}, "sites": [["Pd", "4a", 0, 0, 0], ["Cr", "4c", 0.25, 0.25, 0.25], ["Se", "8h", 0, 0.0041, 0.2422], ["Se", "8i", 0.2488, 0.25, 0.0083]], "relaxed_in": "r²SCAN", "before_relaxation": {"source": "a calculated one from the Alexandria database", "space_group": "Imma", "cell": {"a": 6.859, "b": 7.567, "c": 10.307}, "sites": [["Pd", "4a", 0, 0, 0], ["Cr", "4c", 0.25, 0.25, 0.25], ["Se", "8h", 0, 0.0111, 0.2466], ["Se", "8i", 0.2467, 0.25, 0.0067]]}}, "notes_on_the_results": {"notes": ["Through its 6 Se, Pd shares edges with 2 Pd and 4 Cr. Through its 6 Se, Cr shares edges with 4 Pd and 2 Cr.", "The formation energy is relative to fcc Pd (ferromagnetic in r²SCAN, unlike the real metal; the moments lower that metal by about 10 meV per Pd atom), antiferromagnetic bcc Cr and trigonal Se."]}, "run_times": {"relaxation_and_ground_state": ["The learned potential PET-OMat, first guess at the structure, which DFT may not use (12 atoms): 8 s on 4 vCPUs (AMD EPYC).", "r²SCAN single point, 2 runs (12 atoms): 21 s (45 k-points, spin-polarised) and 21 s (192 k-points, light settings) on 4 vCPUs (Intel Xeon).", "r²SCAN single point, 22 runs (spin-polarised): from 11 s (12 atoms, 192 k-points, light settings) to 1.7 min (48 atoms, 48 k-points, light settings) on 16 vCPUs (Intel Xeon), summing to 15 min.", "r²SCAN relaxation, 3 runs (spin-polarised): from 20 s (12 atoms, 144 k-points, 5 steps) to 2.0 min (24 atoms, 192 k-points, 5 steps) on 16 vCPUs (Intel Xeon), summing to 3.6 min.", "r²SCAN single point with band energies (24 atoms, 192 k-points, bands at 111 k-points, spin-polarised): 1.8 min on 16 vCPUs (Intel Xeon).", "Together these used 5.4 vCPU-hours."]}}